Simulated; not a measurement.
{"formula": "Na2CdOsO6", "space_group": "P2_1/c", "property": "electric field gradients and quadrupole couplings", "method": {"name": "r²SCAN", "program": "dft", "known_error": "These runs use's own PAW data, which differ from the ground state's."}, "notes": ["The gradients are for atoms at rest. Vzz is the tensor's principal value of largest size. A coupling is the size of eQVzz/h, for the isotope's tabulated quadrupole moment Q (Stone, IAEA, INDC(NDS)-0833, 2021). A site's number counts its element's sites in the structure's order.", "Spin–orbit coupling is left out, which can move the gradients at and beside Os. In our tests it moved some heavy elements' by next to nothing, and Bi's in Bi₂Se₃ by over half.", "We haven't compared a gradient at Os with measurement, so the known error doesn't cover it.", "The remaining notes are on the crystal's structure and ground state.", "The gap of an oxide of Zn, Cd, In or tetravalent Sn in r²SCAN is often half the real one.", "With spin–orbit coupling a gap in r²SCAN is usually too narrow, so it needn't be nearer the real one than the gap without."], "caution": "Some of these results are doubtful; see the notes after them.", "structure": {"cell": {"a": 5.47, "b": 5.668, "c": 9.564, "beta": 124.82}, "sites": [["Na", "4e", 0.2627, 0.0545, 0.7483], ["Cd", "2a", 0, 0, 0], ["Os", "2d", 0.5, 0, 0.5], ["O", "4e", 0.1741, 0.0378, 0.2775], ["O", "4e", 0.2724, 0.6749, 0.0482], ["O", "4e", 0.3948, 0.228, 0.0601]], "relaxed_in": "r²SCAN", "starting_structure": "a calculated one from the Alexandria database"}, "values": {"sites": {"Na": {"Vzz_1e21_V_per_m2": -0.7, "asymmetry": 0.46, "isotope": "23Na", "quadrupole_coupling_size_MHz": 1.76, "highest_NQR_line_MHz": 0.909}, "Cd": {"Vzz_1e21_V_per_m2": 2.23, "asymmetry": 0.92}, "Os": {"Vzz_1e21_V_per_m2": -0.54, "asymmetry": 0.97, "isotope": "189Os", "quadrupole_coupling_size_MHz": 11.2, "highest_NQR_line_MHz": 6.4}, "O1": {"Vzz_1e21_V_per_m2": 4.61, "asymmetry": 0.14, "isotope": "17O", "quadrupole_coupling_size_MHz": 2.85, "highest_NQR_line_MHz": 0.853}, "O2": {"Vzz_1e21_V_per_m2": 4.4, "asymmetry": 0.17, "isotope": "17O", "quadrupole_coupling_size_MHz": 2.73, "highest_NQR_line_MHz": 0.813}, "O3": {"Vzz_1e21_V_per_m2": 4.21, "asymmetry": 0.13, "isotope": "17O", "quadrupole_coupling_size_MHz": 2.61, "highest_NQR_line_MHz": 0.78}}}, "ground_state": {"method": "r²SCAN", "program": "dft", "energy_above_hull_meV_per_atom": 13, "magnetic_order": "none"}, "notes_on_the_results": {"notes": ["By Löwdin's projections in the DFT code, Os's d orbitals hold 5.37 electrons, and dxy + dx²−y² − (dxz + dyz)/2 − dz² is −0.01, with z along the axis of Vzz. These counts move charge from anions to cations, so they compare only between sites with like neighbours, and to about 0.03 electron. A positive imbalance makes Vzz more positive, but uneven p orbitals, which aren't counted, often outweigh it.", "Where the asymmetry is near 1, Vzz's sign and axis say little."]}, "run_times": {"this_property": ["r²SCAN single point with electric field gradients (20 atoms, 150 k-points): 54 s on 4 vCPUs (Intel Xeon).", "r²SCAN single point (20 atoms, 150 k-points): 15 s on 16 vCPUs (Intel Xeon).", "Together these used 7.6 vCPU-minutes."]}}